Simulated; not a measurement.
{"formula": "NaTl2TiCl6", "space_group": "P-1", "property": "magnetic ordering temperature, exchange couplings and magnons", "method": {"name": "r²SCAN+U+rVV10 (U = 1.4 eV on Ti) fit to collinear orders' energies, with a classical Monte Carlo", "program": "The DFT code and UppASD 6.0.2", "known_error": "On oxides and fluorides with a U it was mostly too low, and came within a quarter of the measured ordering temperature for 7 of 9 in our first test but only 1 of 11 in a second, where it gave 0.1 to 2 times the measured one, and it was far too high for a ferromagnetic iodide."}, "notes": ["These values belong to the calculated collinear order, which may well not be the real one, and another order would have others.", "The couplings are from the energies of collinear orders, with the relaxed crystal held. 15 runs were made, in cells of up to 40 atoms. The k-meshes have 12 to 24 points.", "The magnons are from linear spin-wave theory without anisotropy.", "The Curie–Weiss temperature is much rougher than an ordering temperature, and can have the wrong sign where couplings compete.", "A coupling's neighbours are the number of such pairs that an atom of its first site has, on average.", "With the same couplings, quantum spins S would have mean-field and Curie–Weiss temperatures (S + 1)/S times as large as these classical ones.", "With a U the couplings and magnons may still be too strong. Classical spins order too low, which can hide that in the temperature.", "The values leave out spin–orbit coupling.", "The remaining notes are on the crystal's structure and ground state.", "In our tests on five chlorides and bromides, the gap in r²SCAN with a U was up to 1.5 eV too narrow.", "r²SCAN+U+rVV10 can choose the wrong magnetic order, or give one to a crystal that really has none.", "A U can give moments to a compound with one d electron that really has none, as it does the metal SrVO₃, and VO₂, whose ions really pair.", "With a U, an order of the d orbitals can distort a crystal far more than it really does."], "caution": "The crystal's structure or ground state is in some doubt; see the notes after the results.", "values": {"neel_temperature_K": 1.0, "mean_field_temperature_K": 1.3, "curie_weiss_temperature_K": -1.5, "model_keeps_the_order": true, "magnon_bandwidth_meV": 0.73, "fastest_magnon_speed_km_per_s": 0.58, "slowest_magnon_speed_km_per_s": 0.34, "mean_spins_with_what_they_induce_μB": {"Ti": 1.0}, "chief_couplings": [{"pair": "Ti–Ti", "distance_Å": 6.99, "neighbours": 2, "spins": "parallel", "J_meV": 0.0}, {"pair": "Ti–Ti", "distance_Å": 7.08, "neighbours": 2, "spins": "parallel", "J_meV": -0.01}, {"pair": "Ti–Ti", "distance_Å": 7.14, "neighbours": 2, "spins": "opposed", "J_meV": -0.06}, {"pair": "Ti–Ti", "distance_Å": 7.17, "neighbours": 2, "spins": "opposed", "J_meV": -0.04}, {"pair": "Ti–Ti", "distance_Å": 7.2, "neighbours": 2, "spins": "opposed", "J_meV": -0.04}, {"pair": "Ti–Ti", "distance_Å": 7.23, "neighbours": 2, "spins": "opposed", "J_meV": -0.04}]}, "structure": {"cell": {"a": 6.991, "b": 7.078, "c": 7.136, "alpha": 119.44, "beta": 118.7, "gamma": 90.02}, "sites": [["Na", "1a", 0, 0, 0], ["Tl", "2i", 0.2526, 0.7423, 0.5003], ["Ti", "1e", 0.5, 0.5, 0], ["Cl", "2i", 0.2027, 0.3076, 0.9848], ["Cl", "2i", 0.269, 0.2826, 0.5263], ["Cl", "2i", 0.3248, 0.7971, 0.0156]], "relaxed_in": "r²SCAN+U+rVV10 (U = 1.4 eV on Ti)", "starting_structure": "a calculated one from the Alexandria database"}, "ground_state": {"method": "r²SCAN+U+rVV10", "program": "dft", "energy_above_hull_meV_per_atom": 0, "magnetic_order": "antiferromagnetic", "kind_of_order_is_decided_in_this_method": false}, "notes_on_the_results": {"notes": ["They are fitted to E = −Σ J e·e over pairs of unit vectors, so a positive J favours parallel spins. There are 6 couplings, out to 7.2 Å, which take in those of longer bonds. The fit misses the energies by 0.00 meV per spin, where those energies span 0.37 meV per spin.", "All of one atom's couplings add up to: Ti +0.35 meV. In such a sum each counts as positive where it favours this order. In the model, parallel spins lie 0.37 meV per spin above this order, with the structure held.", "In the model this order is stable against every small turn, so no spiral, canting or other order lies lower.", "The remaining notes are on the crystal's structure and ground state.", "The crystal's relaxation began in space group R-3 with 10 atoms in the primitive cell, and didn't keep that symmetry.", "The magnetic order is undecided, since the lowest states are too close to rank with confidence.", "The gap depends on the order: in r²SCAN+U+rVV10 and on the same k-points, another state, with a net moment of 1.0 μB per formula unit, has a gap that is 0.07 eV narrower."]}, "run_times": {"this_property": ["r²SCAN+U+rVV10 single point, 15 runs (spin-polarised): from 12 s (20 atoms, 24 k-points) to 51 s (40 atoms, 12 k-points) on 16 vCPUs, summing to 7.2 min.", "UppASD, classical Heisenberg Monte Carlo temperature scan with the model's ground state and spin waves (2 spins and 12 couplings per cell, supercells of some thousands of spins): 16 s on 16 vCPUs (AMD EPYC).", "Together these used 2.0 vCPU-hours."]}}